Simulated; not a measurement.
{"formula": "CaPd3P", "space_group": "Aea2", "property": "Seebeck coefficient against doping and temperature", "of": {"carriers": "electrons"}, "method": {"name": "Boltzmann equation at a constant relaxation time, on r²SCAN's bands with spin–orbit coupling", "program": "The DFT code and BoltzTraP2 26.3.1", "known_error": "In our tests on six undoped semimetals at 300 K, it had the wrong sign in four, and missed the measured coefficients by 9 to 177 μV/K. In later tests with the DFT code on ScAs and WSi₂, whose bands overlap by over 1 eV, it had the right signs, and missed their small coefficients by up to 7 μV/K. Our only test on a doped crystal whose bands overlap by over 0.1 eV in r²SCAN was Cu₃SbSe₄, which is really a semiconductor, and there it missed measured coefficients by up to 340 μV/K."}, "notes": ["Each mass is that of one parabolic band with as many electrons and the same conductivity or Seebeck coefficient. Those are of the electrons alone, and count the undoped crystal's own among them.", "The values without an axis are for grains of all orientations side by side.", "While one sign of carrier conducts, the coefficient depends on how the relaxation time changes with energy, and not on its length. The second set of values has scattering in proportion to the density of states, which in doped crystals missed measurements by more, nearly always falling short, and sometimes had the wrong sign. Among undoped semimetals it had the measured sign in CoSi, NbP, NbAs, TaAs and ScAs, but on r²SCAN's bands not in Fe₂VAl.", "Doping only moves the Fermi level in the static crystal's bands, which is crude at 10²¹ per cm³. Phonon drag and polarons are left out, and whether the crystal can be so doped or so heated isn't calculated."], "caution": "Some of these results are doubtful; see the notes after them.", "structure": {"cell": {"a": 8.895, "b": 9.136, "c": 8.773}, "sites": [["Ca", "4a", 0, 0, 0], ["Ca", "4a", 0, 0, 0.449], ["Pd", "8b", 0.0434, 0.219, 0.7096], ["Pd", "8b", 0.2161, 0.2524, 0.9809], ["Pd", "8b", 0.2221, 0.4497, 0.2298], ["P", "8b", 0.1946, 0.1865, 0.2399]], "relaxed_in": "r²SCAN", "starting_structure": "a calculated one from the Open Quantum Materials Database"}, "values": {"seebeck_coefficient_microvolt_per_K": null}, "ground_state": {"method": "r²SCAN", "program": "dft", "energy_above_hull_meV_per_atom": 0, "magnetic_order": "none"}, "notes_on_the_results": {"notes": ["The interpolation misses further points by about 14 meV, which is more than our check allows. So the figures are only a guide, and aren't counted as this crystal's values.", "The undoped crystal's own electrons and holes change the coefficient by 10 μV/K or more up to 10²¹ per cm³ at 300 K, up to 10²¹ at 600 K and up to 10²¹ at 900 K, and the second set's often at heavier doping and lower temperature too. Those values hang on the overlap, and on giving electrons and holes the same relaxation time. r²SCAN can close a real gap.", "The bands have an overlap of 0.78 eV, against an overlap of 0.76 eV without spin–orbit coupling. A narrow gap or an overlap can change much with the method, and these results with it.", "Within 0.3 eV of their bottom, the conduction bands have minima at the zone-boundary point k = (0, 1, 0) (one valley), at a point near k = (0, 0, 0.47) (2 valleys, 0.09 eV higher), at Γ (one valley, 0.12 eV higher), at a point near k = (0.27, 0, 0) (2 valleys, in one spin–orbit branch, 0.15 eV higher) and further off at other points. Here k is in the reciprocal axes of the conventional cell. Valleys with a barrier of under 15 meV between them count as one. Where the coupling parts the spins, a valley that is named for a point may lie beside it.", "BoltzTraP2 interpolated the bands from 677 k-points that symmetry leaves distinct, and misses further points in and around the overlap by about 14 meV.", "If the real crystal has a gap, even HSE06 may leave it too narrow or closed, since the structure was relaxed without one, which can move the bonds that set it.", "The undoped values hang on the overlap, and the coefficient above all on the assumption that electrons and holes have the same relaxation time. At 300 K the two sets disagree even in its sign, so the bands alone don't settle it.", "The highest power factor is sought among the dopings of 10¹⁷ to 10²¹ per cm³ that give the coefficient the carriers' own sign, and leave the Fermi level within 0.5 eV of the overlap. At 300 and 900 K it is still rising at one of those limits. At 300, 600 and 900 K its coefficient is under 100 μV/K in size, so the carriers' own conduction of heat would leave a poor thermoelectric."]}, "run_times": {"this_property": ["r²SCAN+SOC single point with band energies, 7 runs (20 atoms, 150 k-points): from 2.7 min (bands at 26 k-points) to 7.8 min (bands at 126 k-points) on 16 vCPUs (Intel Xeon), summing to 40 min.", "BoltzTraP2, band interpolation and Boltzmann transport (20 atoms, 36 bands, 677 irreducible k-points): 17 s on 4 vCPUs (AMD EPYC).", "BoltzTraP2, band interpolation and search for valleys (20 atoms, 36 bands, 677 irreducible k-points): 10 s on 4 vCPUs (AMD EPYC).", "Together these used 11 vCPU-hours."]}}